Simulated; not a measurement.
{"formula": "Ca2MnO3(PO4)", "space_group": "Cm", "property": "relaxed structure and formation energy", "method": {"name": "r²SCAN+U (U = 1.7 eV on Mn)", "program": "dft", "known_error": "On oxides and halides with a U in our tests, it missed measured formation enthalpies by 0.03 eV per atom and volumes by 1% on average. Its competing phases and elements may have used any of our builds. Put on one zero, their energies agreed within 0.13 meV per atom in nine of ten, but about one magnetic run in fifty ended in another state."}, "notes": ["A learned potential took the relaxation's first steps, and DFT finished it. No distortion of lower symmetry was looked for, except any that an order of spins or orbitals brings, so the crystal may be unstable against one.", "The hull is built from a list of measured and predicted phases of these elements, in the same method. Most of those were relaxed by a learned potential and then loosely by DFT, which in a few left the potential's cell as it was.", "The energies of the metals with a U, and of O₂, F₂ and Cl₂, each have a shift that is fitted to measured formation enthalpies.", "A label such as O1 counts that element's sites, in the structure's order.", "The formation energy is relative to fcc Ca, Mn's fitted energy, black P (measured enthalpies usually start from red P or else from white P, which lies higher) and O₂'s fitted energy.", "Our list of phases has no other structure of this formula, so none was compared.", "Its gap is called direct or indirect in the zone of the magnetic cell, which is twice as large as the crystal's primitive cell and folds its bands.", "In our tests on oxides, the gap in r²SCAN with a U missed measured ones by 0.5 eV on average, and was about as often too wide as too narrow.", "r²SCAN+U can choose the wrong magnetic order, or give one to a crystal that really has none."], "caution": "Some of these results are doubtful; see the notes after them.", "values": {"formation_energy_eV_per_atom": -2.617, "energy_above_hull_meV_per_atom": 141, "band_gap_eV": 1.97, "gap_is_direct": false, "least_direct_gap_eV": 1.99, "density_g_per_cm3": 3.08, "volume_Å3_per_atom": 13.62, "magnetic_order": "antiferromagnetic", "kind_of_order_is_decided_in_this_method": true, "net_moment_μB_per_formula_unit": 0.0, "dimensions_of_bonding": 3, "is_polar": true, "nearest_neighbours_Å": {"P–O": 1.53, "Mn–O": 1.65, "Ca–O": 2.29}, "neighbours": {"Ca": "6 O at 2.29 to 2.41 Å", "Mn": "4 O (1 at 1.65, 2 at 1.66 and 1 at 1.77 Å) [MnO₄ tetrahedron, angles 104 to 114°]", "P": "4 O (3 at 1.53 and 1 at 1.58 Å)", "O1 and O5": "1 Mn at 1.65 to 1.66 Å and 2 Ca at 2.29 to 2.37 Å", "O2": "1 P at 1.58 Å and 1 Mn at 1.77 Å (P–O–Mn 164°)", "O3 and O4": "1 P at 1.53 Å and 2 Ca at 2.36 to 2.41 Å"}, "shortest_distances_of_other_pairs_Å": {"Ca–Mn": 3.55, "Ca–Ca": 3.57}, "lowest_mixture_of_other_formulas": [{"formula": "Ca5(O2)(PO4)3", "space_group": "P6_3/m", "share_of_atoms": 0.667, "formation_energy_eV_per_atom": -3.043, "structure_is_by_analogy": true}, {"formula": "Ca2Mn3O8", "space_group": "C2/m", "share_of_atoms": 0.197, "formation_energy_eV_per_atom": -2.432, "structure_is_from": "the Materials Project"}, {"formula": "MnO2", "space_group": "P4_2/mnm", "share_of_atoms": 0.136, "formation_energy_eV_per_atom": -1.836, "structure_is_from": "the Materials Project"}], "energy_above_that_mixture_meV_per_atom": 141}, "structure": {"cell": {"a": 6.995, "b": 9.161, "c": 4.756, "beta": 100.64}, "sites": [["Ca", "4b", 0, 0.1949, 0], ["Mn", "2a", 0.287, 0, 0.5837], ["P", "2a", 0.7269, 0, 0.4155], ["O", "2a", 0.1526, 0, 0.2586], ["O", "2a", 0.534, 0, 0.5433], ["O", "2a", 0.8879, 0, 0.6814], ["O", "4b", 0.2318, 0.3622, 0.2339], ["O", "4b", 0.2647, 0.1526, 0.7644]], "relaxed_in": "r²SCAN+U (U = 1.7 eV on Mn)", "before_relaxation": {"source": "a calculated one from the Open Quantum Materials Database", "space_group": "Cm", "cell": {"a": 6.991, "b": 9.051, "c": 4.735, "beta": 100.58}, "sites": [["Ca", "4b", 0, 0.1975, 0], ["Mn", "2a", 0.2839, 0, 0.5807], ["P", "2a", 0.7282, 0, 0.4167], ["O", "2a", 0.1483, 0, 0.2502], ["O", "2a", 0.5335, 0, 0.5427], ["O", "2a", 0.8881, 0, 0.6868], ["O", "4b", 0.2342, 0.3596, 0.2345], ["O", "4b", 0.2609, 0.1567, 0.7634]]}}, "notes_on_the_results": {"notes": ["Through its 6 O, Ca shares edges with 3 Ca, and corners with 3 Mn and 3 P. Through its 4 O, Mn shares corners with 6 Ca and 1 P. Through its 4 O, P shares corners with 6 Ca and 1 Mn.", "Occupations of the d shells' natural orbitals, out of 1 for each spin, with U = 1.7 eV on Mn: Mn, majority 0.99 × 2, 0.50 × 2, 0.40 and minority 0.40 × 2, 0.33, 0.28, 0.25.", "The electrons with a U may settle in several states, and this is the lowest that a search found in this cell."]}, "run_times": {"relaxation_and_ground_state": ["The learned potential PET-OMat, first guess at the structure, which DFT may not use (11 atoms): 12 s on 4 vCPUs (AMD EPYC).", "r²SCAN+U single point, 11 runs: from 6 s (11 atoms, 75 k-points, light settings) to 31 s (22 atoms, 36 k-points, spin-polarised, light settings) on 4 vCPUs, summing to 3.1 min.", "r²SCAN+U single point, 6 runs (spin-polarised): from 9 s (22 atoms, 40 k-points, light settings) to 30 s (22 atoms, 144 k-points) on 16 vCPUs (AMD EPYC), summing to 92 s.", "r²SCAN+U search for the lowest filling of the orbitals, 2 runs (spin-polarised, light settings): 6 s (11 atoms, 16 k-points) and 13 s (22 atoms, 12 k-points) on 4 vCPUs (AMD EPYC).", "r²SCAN+U relaxation (11 atoms, 75 k-points, spin-polarised, 6 steps): 15 s on 16 vCPUs (AMD EPYC).", "r²SCAN+U single point with band energies, 2 runs (22 atoms, 144 k-points, spin-polarised): 29 s (bands at 27 k-points) and 52 s (bands at 76 k-points) on 16 vCPUs (AMD EPYC).", "Together these used 64 vCPU-minutes."]}}